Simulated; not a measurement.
{"formula": "C22H24Er2O16", "space_group": "P-1", "property": "one free layer's structure and bands, and the energy to peel it off the crystal", "method": {"name": "r²SCAN+rVV10, with HSE06 for the gap that is marked so", "program": "our DFT code", "known_error": "In our tests its exfoliation energies lay within the wide scatter of measurements for three crystals and 35% under the one measurement for a fourth, the gaps of 11 monolayers were on average a fifth narrower than tunnelling spectra give on a substrate (which itself narrows them), and the ionisation energies of three dichalcogenides were within 0.15 eV of the usual values on a substrate, so that with the narrow gaps their affinities came out 0.4 to 0.6 eV too large, while wide-gap BN's ionisation energy was 1.5 eV too small. Those tests were all without HSE06."}, "notes": ["The layers touch through hydrogen atoms and may be held by hydrogen bonds, which hold none of the crystals in our tests.", "Here k is in the reciprocal vectors of the layer's cell.", "The band edges leave out the 4f levels of Er, which may really lie in the gap and set the ionisation energy or the affinity.", "The layer's values leave out spin–orbit coupling.", "The shortest contact between the crystal's layers is H–O.", "The layer was relaxed with about 14 Å of vacuum between its images, keeping its symmetry, and wasn't tested for distortions or unstable vibrations. Its cell is converged to about 0.3% by its stress, with any steps made between relaxations in fixed cells.", "The space group and the ground state are the bulk crystal's, as are the sizes of the errors in the later notes, though their warnings about the method hold for the layer too.", "The remaining notes are on the crystal's structure and ground state.", "Er is calculated as trivalent, with its 4f electrons held in the core, so their moment and levels are left out. Its PAW file is pslibrary's, regenerated with an added f projector that was set by agreement with VASP.", "The gap in r²SCAN+rVV10 is usually too narrow, but the 4f levels that are left out, above all Pr's and Tb's, can really lie inside a wide gap, and make the real one narrower still."], "caution": "Some of these results are doubtful; see the notes after them.", "values": {"exfoliation_energy_meV_per_Å2": 21.8, "exfoliation_energy_meV_per_atom": 22, "exfoliation_energy_without_relaxing_the_layer_meV_per_Å2": 28.7, "layer_band_gap_eV": 3.95, "layer_gap_is_direct": true, "layer_valence_top_at": "k = (0.5, −0.5)", "layer_conduction_bottom_at": "k = (0.5, −0.5)", "layer_band_gap_hse06_eV": 5.08, "layer_ionisation_energy_eV": 6.45, "layer_electron_affinity_eV": 2.5, "layer_magnetic_order_without_4f_moments": "none", "layer_thickness_between_outermost_nuclei_Å": 12.48, "layer_strain_when_freed_percent": {"least": -2.1, "greatest": 1.3}, "layer_spacing_in_the_crystal_Å": 9.24, "shortest_contact_between_layers_Å": 1.64}, "structure": {"free_layer": {"layer_group_in_its_standard_setting": "p-1", "cell": {"a": 6.623, "b": 10.362, "gamma": 108.42}, "columns": ["element", "x", "y", "height_Å"], "atoms": [["Er", 0.2057, 0.4055, -0.673], ["Er", 0.7943, 0.5945, 0.673], ["H", 0.9218, 0.8442, -6.239], ["H", 0.0247, 0.0932, -5.799], ["H", 0.8476, 0.6817, -4.346], ["H", 0.3888, 0.4048, -3.292], ["H", 0.1034, 0.461, -3.281], ["H", 0.5816, 0.5011, -2.433], ["H", 0.0036, 0.5556, -2.416], ["H", 0.9724, 0.0151, -1.599], ["H", 0.6796, 0.1673, -1.591], ["H", 0.4138, 0.1656, -1.252], ["H", 0.5471, 0.911, -1.1], ["H", 0.2915, 0.9185, -0.677], ["H", 0.7085, 0.0815, 0.677], ["H", 0.4529, 0.089, 1.1], ["H", 0.5862, 0.8344, 1.252], ["H", 0.3204, 0.8327, 1.591], ["H", 0.0276, 0.9849, 1.599], ["H", 0.9964, 0.4444, 2.416], ["H", 0.4184, 0.4989, 2.433], ["H", 0.8966, 0.539, 3.281], ["H", 0.6112, 0.5952, 3.292], ["H", 0.1524, 0.3182, 4.346], ["H", 0.9753, 0.9068, 5.799], ["H", 0.0782, 0.1558, 6.239], ["C", 0.9327, 0.8816, -5.222], ["C", 0.9898, 0.0208, -4.983], ["C", 0.8907, 0.7901, -4.162], ["C", 0.0031, 0.0692, -3.674], ["C", 0.0673, 0.2178, -3.349], ["C", 0.9053, 0.8383, -2.85], ["C", 0.9606, 0.9776, -2.616], ["C", 0.8666, 0.7474, -1.67], ["C", 0.5704, 0.179, -0.818], ["C", 0.4495, 0.9285, -0.278], ["C", 0.6542, 0.3197, -0.264], ["C", 0.3458, 0.6803, 0.264], ["C", 0.5505, 0.0715, 0.278], ["C", 0.4296, 0.821, 0.818], ["C", 0.1334, 0.2526, 1.67], ["C", 0.0394, 0.0225, 2.616], ["C", 0.0947, 0.1617, 2.85], ["C", 0.9327, 0.7822, 3.349], ["C", 0.9969, 0.9308, 3.674], ["C", 0.1093, 0.2099, 4.162], ["C", 0.0102, 0.9792, 4.983], ["C", 0.0673, 0.1184, 5.222], ["O", 0.1309, 0.3066, -4.234], ["O", 0.1268, 0.5231, -2.517], ["O", 0.4573, 0.4191, -2.418], ["O", 0.0554, 0.2437, -2.111], ["O", 0.8131, 0.6174, -1.806], ["O", 0.8884, 0.7979, -0.52], ["O", 0.8519, 0.3825, -0.175], ["O", 0.4716, 0.6189, -0.169], ["O", 0.5284, 0.3811, 0.169], ["O", 0.1481, 0.6175, 0.175], ["O", 0.1116, 0.2021, 0.52], ["O", 0.1869, 0.3826, 1.806], ["O", 0.9446, 0.7562, 2.111], ["O", 0.5427, 0.5809, 2.418], ["O", 0.8732, 0.4769, 2.517], ["O", 0.8691, 0.6934, 4.234]], "relaxed_in": "r²SCAN+rVV10"}, "bulk_crystal": {"cell": {"a": 6.632, "b": 9.899, "c": 10.322, "alpha": 93.65, "beta": 106.59, "gamma": 108.64}, "sites": [["Er", "2i", 0.2375, 0.4171, 0.0777], ["H", "2i", 0.0334, 0.6549, 0.6927], ["H", "2i", 0.1245, 0.6046, 0.4219], ["H", "2i", 0.0851, 0.871, 0.3287], ["H", "2i", 0.1058, 0.8623, 0.9659], ["H", "2i", 0.1418, 0.4109, 0.5638], ["H", "2i", 0.2388, 0.7673, 0.0553], ["H", "2i", 0.1982, 0.8396, 0.5718], ["H", "2i", 0.3045, 0.6645, 0.6865], ["H", "2i", 0.1322, 0.1419, 0.8901], ["H", "2i", 0.3588, 0.261, 0.8876], ["H", "2i", 0.4083, 0.0531, 0.7557], ["H", "2i", 0.4125, 0.3302, 0.4523], ["C", "2i", 0.0292, 0.4706, 0.567], ["C", "2i", 0.1441, 0.5934, 0.6921], ["C", "2i", 0.1706, 0.128, 0.2313], ["C", "2i", 0.1895, 0.5381, 0.8257], ["C", "2i", 0.1819, 0.9644, 0.4094], ["C", "2i", 0.2432, 0.1028, 0.3756], ["C", "2i", 0.2445, 0.9469, 0.5457], ["C", "2i", 0.3636, 0.0669, 0.6491], ["C", "2i", 0.3658, 0.2227, 0.4786], ["C", "2i", 0.4241, 0.2054, 0.6156], ["C", "2i", 0.4537, 0.6638, 0.2775], ["O", "2i", 0.0073, 0.0325, 0.1422], ["O", "2i", 0.0326, 0.4898, 0.8772], ["O", "2i", 0.1133, 0.7659, 0.9771], ["O", "2i", 0.2199, 0.2467, 0.9098], ["O", "2i", 0.2762, 0.2504, 0.2084], ["O", "2i", 0.3811, 0.5354, 0.8892], ["O", "2i", 0.404, 0.6773, 0.1501], ["O", "2i", 0.4021, 0.5401, 0.3089]], "relaxed_in": "r²SCAN+rVV10", "starting_structure": "a measured one from the Crystallography Open Database"}}, "ground_state": {"method": "r²SCAN+rVV10", "program": "our DFT code", "energy_above_hull_meV_per_atom": 113, "magnetic_order_without_4f_moments": "none"}, "notes_on_the_results": {"notes": ["The layer changes its shape when it's freed, with atoms moving by up to 0.9 Å.", "Where the edges lie is less sure than the gap, since other valleys may come close.", "In HSE06, by our DFT code, at the same positions and without spin–orbit coupling, the layer's gap is 5.08 eV, direct or nearly so. The crystal's gap in HSE06 is 4.52 eV."]}, "run_times": {"this_property": ["Our DFT code, r²SCAN+rVV10 single point, 14 runs (64 atoms): from 14 s (36 k-points) to 27 s (12 k-points, cell with vacuum) on 16 vCPUs (AMD EPYC), summing to 4.3 min.", "Our DFT code, r²SCAN+rVV10 relaxation in a fixed cell, 8 runs (64 atoms): from 38 s (12 k-points, cell with vacuum, 7 steps) to 2.3 min (12 k-points, cell with vacuum, 19 steps) on 16 vCPUs (AMD EPYC), summing to 8.1 min.", "Our DFT code, r²SCAN+rVV10 single point with band energies, 2 runs (64 atoms, 12 k-points, cell with vacuum): 45 s (bands at 31 k-points) and 78 s (bands at 56 k-points) on 16 vCPUs (AMD EPYC).", "Our DFT code, HSE06 single point with band energies, 2 runs (64 atoms): 4.4 min (12 k-points, bands at 5 k-points) and 20 min (6 k-points, bands at 2 k-points, cell with vacuum) on 32 vCPUs (AMD EPYC).", "Together these used 17 vCPU-hours."]}}